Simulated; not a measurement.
{"material": "amorphous P₀.₉Y₀.₁O₂.₄ on GaN", "family": "amorphous insulators on GaN and silicon carbide", "design": {"channel": "GaN", "host": "P", "guest": "Y", "share": 0.1, "nitrogen": 0}, "what": "one cell of amorphous P₀.₉Y₀.₁O₂.₄", "formula": "Y3O77P29", "method": "Quenched from the melt with the learned potential PET-MAD, which also gave the vibrations, and relaxed with its cell in r²SCAN (our DFT code). The gap with vibrations is from one snapshot, so its difference from the gap at rest is noisy. A gap is at Γ. It passes over one filled level for every 20 anions, and up to as many empty ones that are spread over fewer than ten atoms. The optical permittivity is from r²SCAN in VASP.", "check_against_measurements": {"summary": "Barriers for holes were compared with 18 photoemission values from three groups, mostly of simple oxides on GaN. A change of insulator within one group's values was 0.63 eV off, against 1.03 eV for predicting no change, but among the metal oxides alone it was hardly better than predicting no change. Barriers for electrons failed the same check (1.6 eV off, no better than no change), and oxynitrides, the interface's own dipole and the other properties are unchecked.", "properties": {"barrier for holes": {"bar": "missed, with an error in a change of 0.63 eV, where 0.5 was allowed and predicting no change gives 1.03", "least_change_taken_as_resolved": "0.65 eV"}}, "failed": {"barrier for electrons": "an error in a change of 1.63 eV, against a bar of 0.50 and 1.60 for predicting no change"}}, "known_limit": "Against 12 measured cases on GaN and SiC, ten of this method's conduction edges were within about 0.8 eV, as often high as low. MgO's was about 3 eV too low, and that of an oxide of Al and Ti 1.5 eV too high. So a change in the barrier for electrons between insulators was no better than predicting none.", "caveats": ["By our own rule, a cell is partly crystallised if its cations' strongest Bragg peak is over half a perfect crystal's. Glassy ones have 0.15 to 0.4 of it, and some lie between.", "The hybrid's gaps of these glasses can miss those of real films by about 2 eV either way. Silica's is 9.9 eV against a measured 8.9 (Afanas'ev and Stesmans, 2000), and MgO's barriers on GaN are 2.3 eV for holes and 0.1 for electrons, against a measured 1.2 and 2.8 (Supardan and colleagues, 2019)."], "quench_ps": 14.4, "partly_crystallised": false, "density_g_cm3": 2.152, "optical_permittivity_zz": 2.092, "gap_ev": {"r2scan": 4.851, "hse06": 5.964, "dielectric_dependent_pbe0": 9.127, "dielectric_dependent_pbe0_with_vibrations": 8.531}, "cations": {"P": {"anions_around": 4.0, "median_bond_angstrom": 1.562}, "Y": {"anions_around": 5.667, "median_bond_angstrom": 2.261}}, "largest_force_left_ev_angstrom": 0.063, "structure_from_learned_potential": {"lattice_angstrom": [[12.468, 0.0, 0.0], [0.0, 12.468, 0.0], [0.0, 0.0, 12.468]], "sites_fractional": [["O", 0.9442, 0.4895, 0.0429], ["O", 0.3272, 0.8527, 0.5956], ["O", 0.2009, 0.9493, 0.8452], ["O", 0.9986, 0.3912, 0.3842], ["O", 0.5517, 0.9523, 0.3771], ["O", 0.7512, 0.8031, 0.1813], ["O", 0.7413, 0.2656, 0.4448], ["O", 0.7416, 0.6467, 0.3757], ["P", 0.9781, 0.6944, 0.5199], ["O", 0.5596, 0.7623, 0.3067], ["P", 0.7178, 0.1245, 0.1565], ["O", 0.6927, 0.8309, 0.4443], ["O", 0.5581, 0.7976, 0.8761], ["P", 0.8936, 0.4771, 0.1614], ["Y", 0.1143, 0.1779, 0.9499], ["O", 0.8065, 0.2012, 0.8556], ["P", 0.3077, 0.9229, 0.8835], ["O", 0.4601, 0.3406, 0.289], ["O", 0.002, 0.448, 0.8583], ["O", 0.5644, 0.1374, 0.4517], ["P", 0.0641, 0.464, 0.3092], ["P", 0.4868, 0.0491, 0.4481], ["P", 0.4411, 0.8706, 0.5881], ["O", 0.1405, 0.5394, 0.3707], ["O", 0.1517, 0.2066, 0.1462], ["O", 0.588, 0.3978, 0.4285], ["P", 0.7423, 0.8985, 0.1122], ["O", 0.4927, 0.9832, 0.567], ["O", 0.6264, 0.6801, 0.0346], ["O", 0.5013, 0.7971, 0.4976], ["P", 0.3622, 0.3287, 0.3659], ["O", 0.982, 0.2945, 0.9913], ["O", 0.818, 0.3962, 0.9228], ["O", 0.5054, 0.8334, 0.695], ["O", 0.7263, 0.1605, 0.2787], ["O", 0.8457, 0.9373, 0.0555], ["P", 0.1368, 0.4525, 0.8547], ["O", 0.0022, 0.0601, 0.0231], ["O", 0.1748, 0.3463, 0.8953], ["P", 0.2461, 0.5182, 0.4472], ["O", 0.2886, 0.1584, 0.923], ["O", 0.0987, 0.2225, 0.3474], ["O", 0.7994, 0.0659, 0.4501], ["Y", 0.6604, 0.646, 0.2139], ["P", 0.7677, 0.7296, 0.4563], ["P", 0.166, 0.2616, 0.2478], ["P", 0.924, 0.033, 0.1088], ["O", 0.3092, 0.4457, 0.3629], ["O", 0.3245, 0.8322, 0.1909], ["O", 0.9487, 0.5839, 0.488], ["Y", 0.5072, 0.3507, 0.739], ["O", 0.3968, 0.0096, 0.845], ["P", 0.227, 0.3867, 0.6497], ["P", 0.3561, 0.1306, 0.8281], ["O", 0.1459, 0.4481, 0.7218], ["O", 0.174, 0.5544, 0.8963], ["O", 0.6393, 0.3286, 0.8571], ["O", 0.3135, 0.9119, 0.0063], ["O", 0.6987, 0.9973, 0.1763], ["O", 0.5427, 0.5249, 0.2794], ["O", 0.8343, 0.1297, 0.1091], ["O", 0.4511, 0.2013, 0.8069], ["P", 0.789, 0.1612, 0.3862], ["P", 0.1695, 0.1463, 0.6792], ["O", 0.6017, 0.2925, 0.5996], ["O", 0.6296, 0.4871, 0.706], ["O", 0.0814, 0.7464, 0.5139], ["O", 0.142, 0.0809, 0.5878], ["O", 0.9013, 0.215, 0.3473], ["O", 0.7428, 0.4264, 0.5496], ["O", 0.9965, 0.5329, 0.2351], ["P", 0.9958, 0.2629, 0.4136], ["O", 0.4578, 0.6475, 0.777], ["O", 0.3, 0.6131, 0.4833], ["O", 0.3602, 0.8152, 0.8374], ["O", 0.7394, 0.6888, 0.5739], ["O", 0.7661, 0.7243, 0.7744], ["O", 0.6587, 0.3606, 0.239], ["O", 0.3408, 0.402, 0.6824], ["O", 0.4717, 0.7996, 0.0573], ["P", 0.5774, 0.7828, 0.9993], ["O", 0.8071, 0.5578, 0.1697], ["O", 0.8824, 0.7735, 0.4599], ["P", 0.7569, 0.3059, 0.847], ["O", 0.9929, 0.2504, 0.5281], ["P", 0.571, 0.4097, 0.2974], ["O", 0.8887, 0.3652, 0.1945], ["O", 0.3759, 0.0522, 0.4116], ["O", 0.6358, 0.1781, 0.0956], ["O", 0.4545, 0.9901, 0.1311], ["O", 0.1008, 0.1632, 0.7767], ["P", 0.9395, 0.3981, 0.9543], ["P", 0.5714, 0.8344, 0.3997], ["P", 0.4659, 0.7624, 0.7928], ["P", 0.6615, 0.3362, 0.5067], ["O", 0.9274, 0.7134, 0.6451], ["P", 0.7403, 0.4589, 0.6734], ["O", 0.1995, 0.4373, 0.5331], ["O", 0.6588, 0.8803, 0.0178], ["O", 0.7915, 0.3606, 0.7299], ["O", 0.3754, 0.2895, 0.4741], ["O", 0.1344, 0.3872, 0.2378], ["O", 0.2918, 0.1259, 0.7193], ["P", 0.3881, 0.8946, 0.1153], ["O", 0.9519, 0.0045, 0.2187], ["O", 0.1912, 0.2719, 0.6323], ["P", 0.8137, 0.6787, 0.6793], ["O", 0.8249, 0.5486, 0.6854], ["O", 0.2842, 0.2625, 0.2877]]}, "structure_after_r2scan": {"lattice_angstrom": [[12.85, -0.231, -0.006], [-0.231, 12.298, -0.046], [-0.006, -0.046, 11.709]], "sites_fractional": [["O", 0.9395, 0.4722, 0.0648], ["O", 0.315, 0.8942, 0.584], ["O", 0.1987, 0.9173, 0.8307], ["O", 0.9911, 0.3841, 0.426], ["O", 0.5529, 0.9702, 0.3412], ["O", 0.7471, 0.7976, 0.1636], ["O", 0.7436, 0.2755, 0.4439], ["O", 0.7025, 0.6508, 0.3873], ["P", 0.949, 0.7232, 0.503], ["O", 0.5552, 0.7699, 0.2763], ["P", 0.7748, 0.1134, 0.1494], ["O", 0.6591, 0.8417, 0.4455], ["O", 0.556, 0.7848, 0.842], ["P", 0.8832, 0.4679, 0.187], ["Y", 0.116, 0.1654, 0.9673], ["O", 0.8389, 0.1943, 0.8142], ["P", 0.3041, 0.9052, 0.8705], ["O", 0.4335, 0.3404, 0.2836], ["O", 0.0197, 0.4364, 0.8792], ["O", 0.5737, 0.1605, 0.4172], ["P", 0.0516, 0.4584, 0.3417], ["P", 0.4927, 0.0732, 0.4077], ["P", 0.425, 0.9015, 0.5613], ["O", 0.1306, 0.5345, 0.4038], ["O", 0.132, 0.1934, 0.1723], ["O", 0.586, 0.3901, 0.405], ["P", 0.7459, 0.891, 0.0855], ["O", 0.4843, 0.0122, 0.5356], ["O", 0.6172, 0.6712, 0.0122], ["O", 0.464, 0.8238, 0.4583], ["P", 0.3508, 0.3346, 0.379], ["O", 0.9824, 0.2767, 0.0104], ["O", 0.8331, 0.3789, 0.9195], ["O", 0.4942, 0.8586, 0.6665], ["O", 0.7448, 0.1537, 0.2734], ["O", 0.8505, 0.9233, 0.0274], ["P", 0.1483, 0.4493, 0.9022], ["O", 0.0232, 0.0225, 0.0199], ["O", 0.1829, 0.3368, 0.9265], ["P", 0.248, 0.5332, 0.4599], ["O", 0.2842, 0.136, 0.9441], ["O", 0.0883, 0.217, 0.3866], ["O", 0.7692, 0.0669, 0.4734], ["Y", 0.6567, 0.6402, 0.201], ["P", 0.7338, 0.7441, 0.4616], ["P", 0.1487, 0.2551, 0.2773], ["P", 0.9504, 0.9746, 0.1062], ["O", 0.3003, 0.4524, 0.3727], ["O", 0.3768, 0.8793, 0.2036], ["O", 0.9278, 0.6071, 0.4745], ["Y", 0.5206, 0.3358, 0.7586], ["O", 0.3863, 0.0005, 0.833], ["P", 0.2477, 0.4044, 0.6871], ["P", 0.3558, 0.1247, 0.8452], ["O", 0.1822, 0.4749, 0.7696], ["O", 0.1725, 0.5422, 0.9757], ["O", 0.664, 0.2942, 0.8488], ["O", 0.315, 0.8935, 0.0017], ["O", 0.7113, 0.9967, 0.1487], ["O", 0.5466, 0.504, 0.24], ["O", 0.8904, 0.0789, 0.1632], ["O", 0.4537, 0.1946, 0.8429], ["P", 0.7814, 0.1597, 0.4], ["P", 0.1832, 0.1601, 0.6827], ["O", 0.5962, 0.2927, 0.5967], ["O", 0.6335, 0.4829, 0.7311], ["O", 0.0431, 0.7888, 0.4863], ["O", 0.1676, 0.1118, 0.5709], ["O", 0.9019, 0.1988, 0.38], ["O", 0.7193, 0.4442, 0.5415], ["O", 0.985, 0.5241, 0.2629], ["P", 0.9882, 0.2531, 0.456], ["O", 0.4525, 0.6554, 0.7092], ["O", 0.2965, 0.6395, 0.4707], ["O", 0.3625, 0.8019, 0.82], ["O", 0.7183, 0.7155, 0.5928], ["O", 0.7738, 0.7327, 0.8024], ["O", 0.6135, 0.3124, 0.2007], ["O", 0.3592, 0.4016, 0.7195], ["O", 0.4804, 0.8036, 0.0385], ["P", 0.5776, 0.7766, 0.9729], ["O", 0.8028, 0.5512, 0.1858], ["O", 0.8453, 0.7911, 0.4489], ["P", 0.7789, 0.2905, 0.8285], ["O", 0.9832, 0.2408, 0.5777], ["P", 0.5534, 0.3858, 0.2686], ["O", 0.8667, 0.3575, 0.2291], ["O", 0.3895, 0.0865, 0.3602], ["O", 0.7493, 0.1843, 0.0571], ["O", 0.4765, 0.0098, 0.0587], ["O", 0.1121, 0.1466, 0.783], ["P", 0.9455, 0.3815, 0.9692], ["P", 0.5536, 0.8494, 0.3707], ["P", 0.4614, 0.7654, 0.7538], ["P", 0.6527, 0.3384, 0.4967], ["O", 0.9093, 0.7384, 0.6407], ["P", 0.735, 0.467, 0.6742], ["O", 0.2253, 0.4647, 0.5697], ["O", 0.6653, 0.872, 0.9853], ["O", 0.798, 0.3695, 0.7141], ["O", 0.377, 0.305, 0.4945], ["O", 0.116, 0.3794, 0.2639], ["O", 0.3014, 0.1467, 0.7265], ["P", 0.4134, 0.9137, 0.0917], ["O", 0.9779, 0.8992, 0.1948], ["O", 0.1901, 0.2962, 0.6661], ["P", 0.8048, 0.6966, 0.6903], ["O", 0.8131, 0.5652, 0.6817], ["O", 0.2638, 0.2617, 0.315]]}, "run_times": ["r²SCAN and HSE06 on the channel's crystal in our DFT code (4 atoms): 11 s on 16 vCPUs (Intel Xeon).", "melt, quench and vibrations of the glass with PET-MAD, 6 runs (109 atoms): 833 to 933 s each on 4 vCPUs (Intel Xeon).", "r²SCAN relaxation of the glass in our DFT code, 6 runs (109 atoms): 561 to 1,799 s each on 16 vCPUs (AMD EPYC, Intel Xeon).", "levels of the glass in our DFT code, once with HSE06 and twice with dielectric-dependent PBE0, 6 runs (109 atoms): 258 to 382 s each on 16 vCPUs (AMD EPYC, Intel Xeon).", "melt and quench of the insulator on the channel with PET-MAD, 10 runs (286 atoms): 1,004 to 1,960 s each on 16 vCPUs (AMD EPYC, Intel Xeon).", "r²SCAN relaxation of the stack in our DFT code, 10 runs (376 atoms): 551 to 1,233 s each on 16 vCPUs (AMD EPYC, Intel Xeon)."]}